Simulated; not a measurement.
{"formula": "Ni12GaSb3", "space_group": "P4/mmm", "property": "relaxed structure and formation energy", "method": {"name": "r²SCAN", "program": "dft", "known_error": "On alloys and other crystals with few anions or none in our tests, it missed measured formation enthalpies by 0.05 eV per atom and volumes by 1.5% on average. Its competing phases and elements may have used any of our builds. Put on one zero, their energies agreed within 0.13 meV per atom in nine of ten, but about one magnetic run in fifty ended in another state."}, "notes": ["A learned potential took the relaxation's first steps, and DFT finished it. No distortion of lower symmetry was looked for, except any that an order of spins or orbitals brings, so the crystal may be unstable against one.", "The values with spin–orbit coupling rest on a further run, with no atom moved. All the others leave it out.", "The hull is built from a list of measured and predicted phases of these elements, in the same method. Most of those were relaxed by a learned potential and then loosely by DFT, which in a few left the potential's cell as it was.", "In our tests the cohesive energies of 22 transition metals missed by 0.4 eV per atom on average, and a compound carries its elements' errors in proportion.", "The states at the Fermi level are averaged over about 0.1 eV.", "A label such as Ni1 counts that element's sites, in the structure's order.", "Our list of phases has no other structure of this formula, so none was compared."], "values": {"formation_energy_eV_per_atom": -0.144, "energy_above_hull_meV_per_atom": 21, "cohesive_energy_eV_per_atom": 4.29, "band_gap_eV": 0.0, "states_at_fermi_level_per_eV_per_atom": 0.54, "unenhanced_sommerfeld_coefficient_mJ_per_K2_per_mol_of_atoms": 1.26, "density_g_per_cm3": 9.71, "volume_Å3_per_atom": 12.18, "magnetic_order": "none", "formation_energy_with_spin_orbit_eV_per_atom": -0.141, "band_gap_with_spin_orbit_eV": 0.0, "states_at_fermi_level_with_spin_orbit_per_eV_per_atom": 0.54, "dimensions_of_bonding": 3, "is_polar": false, "nearest_neighbours_Å": {"Ni–Ga": 2.5, "Ni–Ni": 2.5, "Ni–Sb": 2.58}, "neighbours": {"Ni1": "8 Ni at 2.50 Å and 4 Ga at 2.59 Å [cuboctahedron]", "Ni2 and Ni3": "4 Sb at 2.59 Å and 8 Ni at 2.58 to 2.63 Å [cuboctahedron]", "Ni4": "8 Ni (2 at 2.50, 4 at 2.59 and 2 at 2.63 Å), 2 Ga at 2.50 Å and 2 Sb at 2.58 Å [cuboctahedron]", "Ni5": "8 Ni (2 at 2.58, 4 at 2.59 and 2 at 2.60 Å) and 4 Sb (2 at 2.60 and 2 at 2.63 Å) [cuboctahedron]", "Ga": "12 Ni (8 at 2.50 and 4 at 2.59 Å) [cuboctahedron]", "Sb1 and Sb2": "12 Ni at 2.58 to 2.63 Å [cuboctahedron]"}, "shortest_distances_of_other_pairs_Å": {"Ga–Sb": 3.51, "Ga–Ga": 3.67, "Sb–Sb": 3.67}, "lowest_mixture_of_other_formulas": [{"formula": "NiSb", "space_group": "P6_3/mmc", "share_of_atoms": 0.375, "formation_energy_eV_per_atom": -0.255, "structure_is_from": "the Materials Project"}, {"formula": "Ni", "share_of_atoms": 0.375}, {"formula": "Ni3Ga", "space_group": "Pm-3m", "share_of_atoms": 0.25, "formation_energy_eV_per_atom": -0.278, "structure_is_from": "the Materials Project"}], "energy_above_that_mixture_meV_per_atom": 21}, "structure": {"cell": {"a": 3.665, "c": 14.504}, "sites": [["Ni", "1a", 0, 0, 0], ["Ni", "1b", 0, 0, 0.5], ["Ni", "2g", 0, 0, 0.2472], ["Ni", "4i", 0, 0.5, 0.1175], ["Ni", "4i", 0, 0.5, 0.3726], ["Ga", "1c", 0.5, 0.5, 0], ["Sb", "1d", 0.5, 0.5, 0.5], ["Sb", "2h", 0.5, 0.5, 0.2423]], "relaxed_in": "r²SCAN", "before_relaxation": {"source": "a calculated one from the Alexandria database", "space_group": "P4/mmm", "cell": {"a": 3.707, "c": 14.669}, "sites": [["Ni", "1a", 0, 0, 0], ["Ni", "1b", 0, 0, 0.5], ["Ni", "2g", 0, 0, 0.2478], ["Ni", "4i", 0, 0.5, 0.1178], ["Ni", "4i", 0, 0.5, 0.3728], ["Ga", "1c", 0.5, 0.5, 0], ["Sb", "1d", 0.5, 0.5, 0.5], ["Sb", "2h", 0.5, 0.5, 0.2424]]}}, "notes_on_the_results": {"notes": ["The formation energy is relative to ferromagnetic fcc Ni, α-Ga and rhombohedral Sb.", "The relaxed crystal is itself among the listed phases, one from Alexandria.", "No lower state came from starting with parallel or opposed spins."]}, "run_times": {"relaxation_and_ground_state": ["The learned potential PET-OMat, first guess at the structure, which DFT may not use (16 atoms): 7 s on 4 vCPUs (Intel Xeon).", "r²SCAN single point, 7 runs (16 atoms): from 12 s (196 k-points, light settings) to 36 s (196 k-points, spin-polarised, light settings) on 4 vCPUs (AMD EPYC), summing to 2.6 min.", "r²SCAN single point, 5 runs: from 20 s (16 atoms, 1,176 k-points) to 67 s (32 atoms, 128 k-points, spin-polarised, light settings) on 16 vCPUs (AMD EPYC), summing to 2.9 min.", "r²SCAN relaxation (16 atoms, 196 k-points, 5 steps): 11 s on 16 vCPUs (AMD EPYC).", "r²SCAN single point with band energies (16 atoms, 256 k-points, bands at 130 k-points): 13 s on 16 vCPUs (AMD EPYC).", "r²SCAN single point with density of states (16 atoms, 98 k-points, 784-point k-mesh for the density of states): 14 s on 16 vCPUs (AMD EPYC).", "r²SCAN+SOC single point with density of states (16 atoms, 98 k-points, 784-point k-mesh for the density of states): 54 s on 16 vCPUs (AMD EPYC).", "Together these used 81 vCPU-minutes."]}}